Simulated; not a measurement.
{"formula": "Ni4CBi2", "space_group": "I4/mmm", "property": "plasma frequency and Fermi velocity", "method": {"name": "r²SCAN", "program": "The DFT code and BoltzTraP2 26.3.1", "known_error": "In our tests on 28 metals, its plasma frequencies missed the measured ones by 13% in the median and were mostly too high, most of all in the magnets Fe and FeSn, at 1.7 and 2.6 times the measured."}, "notes": ["BoltzTraP2 interpolated the bands from 180 irreducible k-points. The sums over the Fermi surface are at 300 K, without spin–orbit coupling. The plasma frequency is Drude's, unscreened. All electrons are taken to have one mean free path λ, which isn't calculated. Correlations that make electrons heavier are left out."], "values": {"plasma_frequency_eV": 4.79, "rms_fermi_velocity_1e5_m_per_s": 5.38, "resistivity_times_mean_free_path_1e-16_ohm_m2": 11.9, "lowest_plasma_frequency_eV": 4.38, "highest_plasma_frequency_eV": 4.98, "resistivity_times_mean_free_path_along_best_axis_1e-16_ohm_m2": 11.0, "resistivity_times_mean_free_path_along_worst_axis_1e-16_ohm_m2": 14.1}, "structure": {"cell": {"a": 3.843, "c": 14.139}, "sites": [["Ni", "4c", 0, 0.5, 0], ["Ni", "4e", 0, 0, 0.1283], ["C", "2a", 0, 0, 0], ["Bi", "4e", 0, 0, 0.3345]], "relaxed_in": "r²SCAN", "starting_structure": "a calculated one from the Alexandria database"}, "ground_state": {"method": "r²SCAN", "program": "dft", "energy_above_hull_meV_per_atom": 135, "magnetic_order": "none"}, "notes_on_the_results": {"notes": ["The plasma frequency is 4.98 eV in the ab plane and 4.38 along c, with a root mean square of 4.79. On their own k-mesh, these sums have 0.45 states per eV and atom at the Fermi level.", "The resistivity times λ is 11.0 × 10⁻¹⁶ Ω m² in the ab plane and 14.1 along c, with a harmonic mean of 11.9."]}, "run_times": {"this_property": ["r²SCAN single point with band energies, 2 runs (7 atoms, 400 k-points): 17 s (bands at 87 k-points) and 25 s (bands at 180 k-points) on 4 vCPUs (Intel Xeon).", "r²SCAN single point with band energies (7 atoms, 400 k-points, bands at 320 k-points): 6 s on 16 vCPUs (AMD EPYC).", "BoltzTraP2, band interpolation and Boltzmann transport, 2 runs (7 atoms, 4 bands): 4 s (180 irreducible k-points) and 5 s (87 irreducible k-points) on 4 vCPUs (AMD EPYC).", "Together these used 5.0 vCPU-minutes."]}}